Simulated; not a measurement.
{"material": "amorphous SiO₂/largely crystalline HfO₂ with an oxide layer of 75% Be and 25% Mg", "family": "dipole layers between amorphous silica and largely crystalline hafnia", "design": {"dopant": "Be", "codopant": "Mg", "share": 25}, "added_cations_1e14_per_cm2": {"Be": 5.44, "Mg": 1.81}, "method": "Learned potentials made this structure. NEP89 quenched the two films, and PET-MAD relaxed them, and then, with every mass set to 25 u, melted the middle of the stack at 5000 K, held it at 3200 K for 4.5 ps, cooled it to 1400 K in 9 ps and then to 100 K, and relaxed it. r²SCAN at 500 eV (PAW, Γ point, dipole correction) then relaxed it for up to 12 steps, towards 0.12 eV/Å. Atoms tagged 0 stayed where the potentials put them, and those tagged 2 moved as one body. The undoped stacks' and crystalline oxides' values were calculated beforehand in the DFT code, with the same PAW files. A threshold shift is the vacuum step of a blank, which is the same stack with a layer of HfO₂, less this stack's.", "check_against_measurements": "This method missed its check: for six elements, differences between mean shifts were 0.32 V off, where 0.25 was allowed and predicting no change gives 0.44. That supports a large change's direction, and not its size. The other quantities are unchecked. No measured shift was compared for Be.", "limits": "There is no silicon channel, gate metal or fixed charge, and the layer was put at the interface by hand. The potentials have no explicit long-range electrostatics. PET-MAD's energies favour large dipoles more than r²SCAN's do, so it probably exaggerates differences between layers. The slab's free faces can set its gap. The melt's height is fixed by an assumed volume for each oxide, which the added thickness mostly repeats.", "note": "This is one small glass. Its step scatters from glass to glass by 0.6 to 1.2 V, depending on the layer, so only the mean of many is a prediction. A state's shares are as the DFT code divides it among the atoms, and another division would give other shares.", "zero_of_the_shifts": "The blank only adds HfO₂ to HfO₂, which should shift nothing, yet its vacuum step lies 0.26 ± 0.05 V from that of the stack with no layer, for an unknown cause. So the zero of these shifts is unsure by about that much, and those from the blank were mostly more negative than the measured ones.", "threshold_shift_of_all_cells_V": {"mean": 0.016, "standard_error": 0.08, "cells": 127, "mean_from_the_stack_with_no_layer": 0.277}, "r2SCAN": {"vacuum_step_hafnia_less_silica_eV": -0.463, "slab_gap_eV": 4.22, "highest_filled_state_shares": {"O": 0.95, "Si": 0.0, "Hf": 0.04, "Be": 0.0, "Mg": 0.0}, "lowest_empty_state_shares": {"O": 0.44, "Si": 0.06, "Hf": 0.48, "Be": 0.01, "Mg": 0.01}, "threshold_shift_V": -1.13, "largest_force_left_eV_per_angstrom": 0.116, "dopants": {"Be": {"effective_coordination_number": 3.32, "oxygen_bond_angstrom": 1.613, "share_of_its_oxygens_on_Si": 0.25, "share_of_its_oxygens_on_Hf": 0.75}, "Mg": {"effective_coordination_number": 4.05, "oxygen_bond_angstrom": 2.06, "share_of_its_oxygens_on_Si": 0.33, "share_of_its_oxygens_on_Hf": 0.67}}, "Si_O_Si_bridges": 42, "oxygens_on_one_Si": 12, "O_O_bonds": 0}, "structure_from_the_learned_potentials": {"cell_angstrom": [10.5, 10.5, 28.0], "elements": "O O O Si O O Si O O Si Si Si O O Si Si O Si O Si O Si Si Si O O Si O Si O O O Si Si O O Si O O Si O O Si O O O O O O O O O O Si O Si Si O O Si O O O O O O O O Si O O O O O O O Hf Hf Hf Hf Hf Hf O Hf O Hf O O O O Hf O Hf O O O Hf O O Hf O O O O O O Hf Hf O O O O Hf Hf O O O O O O O O O O Hf O O O O O Hf Hf Hf Hf O Hf O Hf O O O O O Hf Be O O O Be O Mg Be O Mg O O Be Be Be O", "tags": "1001000010000011101111011111001000101000010000101111001100011000011101012112222121111112122211222211221111112121212121112122212122112222121212211111111111111111", "positions_angstrom": [[2.347, 6.693, 15.036], [1.394, 6.51, 7.717], [8.62, 4.161, 5.46], [0.845, 6.442, 11.282], [8.257, 10.079, 8.999], [5.277, 7.773, 5.932], [3.845, 8.242, 6.5], [9.301, 0.424, 6.898], [4.93, 8.379, 10.41], [4.896, 7.31, 9.21], [1.675, 0.043, 9.085], [8.517, 4.153, 8.588], [9.757, 8.275, 7.631], [2.667, 0.768, 8.048], [8.091, 10.292, 10.575], [6.907, 1.713, 11.054], [5.936, 2.378, 12.135], [6.628, 7.547, 6.785], [4.601, 5.86, 9.856], [5.561, 9.923, 15.552], [4.087, 2.166, 10.254], [8.032, 8.189, 12.702], [4.367, 3.67, 6.502], [4.935, 8.272, 12.039], [8.5, 1.32, 11.173], [10.424, 5.138, 11.367], [8.816, 5.194, 11.615], [0.795, 7.296, 12.728], [2.022, 5.938, 6.335], [6.277, 7.185, 8.352], [8.856, 9.189, 11.513], [3.202, 4.806, 6.368], [3.911, 0.792, 7.038], [8.727, 9.536, 7.549], [6.586, 2.548, 9.702], [3.847, 7.892, 8.103], [0.954, 6.44, 14.259], [3.892, 2.138, 6.08], [4.679, 3.568, 8.092], [0.535, 7.675, 8.438], [0.061, 2.708, 6.629], [8.719, 4.193, 12.942], [7.195, 4.681, 6.13], [7.486, 8.92, 6.718], [1.434, 8.998, 8.682], [0.747, 5.16, 5.618], [10.222, 6.558, 15.263], [3.81, 9.864, 6.257], [0.236, 7.302, 10.034], [6.506, 0.12, 10.839], [6.456, 8.479, 12.531], [3.5, 2.029, 12.917], [7.202, 4.192, 7.668], [10.064, 4.243, 6.279], [8.36, 6.693, 12.09], [3.89, 5.712, 11.307], [5.148, 2.332, 9.02], [7.341, 6.294, 6.069], [0.371, 0.977, 8.884], [4.38, 2.697, 11.747], [1.792, 10.427, 10.713], [2.702, 7.331, 5.745], [9.688, 4.899, 7.731], [8.979, 2.593, 8.704], [5.714, 4.137, 5.652], [2.343, 6.001, 10.996], [4.101, 4.255, 11.906], [8.254, 4.759, 10.124], [9.943, 1.676, 7.753], [4.5, 6.737, 12.376], [5.21, 1.019, 8.034], [3.811, 9.219, 12.685], [10.022, 0.824, 22.54], [5.637, 2.383, 16.743], [1.133, 4.71, 16.898], [1.272, 3.217, 20.524], [3.025, 4.634, 21.006], [1.272, 1.972, 22.112], [8.278, 7.216, 22.115], [9.696, 5.386, 16.891], [6.524, 4.636, 21.005], [9.885, 0.452, 17.44], [1.099, 9.695, 16.959], [8.156, 8.123, 18.33], [8.644, 3.933, 15.689], [4.602, 2.499, 15.011], [6.588, 9.599, 18.923], [8.284, 8.466, 20.533], [8.465, 1.96, 17.847], [1.274, 5.745, 20.725], [10.025, 9.881, 21.018], [1.276, 8.466, 20.532], [2.651, 0.619, 17.344], [9.687, 4.265, 18.718], [10.028, 8.513, 22.495], [3.024, 8.515, 22.488], [8.273, 1.97, 22.11], [3.022, 3.267, 22.48], [4.862, 5.114, 16.75], [4.854, 3.561, 18.34], [10.023, 3.266, 22.486], [4.773, 0.496, 20.721], [9.974, 9.647, 18.976], [8.024, 6.512, 16.977], [8.673, 9.266, 16.825], [10.138, 7.09, 18.227], [4.833, 8.713, 18.459], [2.876, 5.628, 16.699], [4.775, 5.749, 20.717], [2.93, 7.336, 17.821], [6.521, 3.266, 22.476], [0.937, 4.859, 13.779], [3.022, 9.883, 21.014], [6.25, 6.493, 16.044], [3.028, 6.072, 22.534], [2.941, 9.709, 18.915], [8.276, 0.493, 20.726], [0.921, 1.682, 17.719], [3.541, 2.056, 18.278], [3.099, 4.6, 18.749], [3.023, 0.826, 22.536], [6.733, 4.069, 18.88], [1.271, 0.494, 20.727], [4.771, 3.223, 20.522], [6.523, 9.884, 21.014], [7.024, 0.142, 15.608], [6.525, 6.073, 22.533], [5.69, 8.321, 15.387], [8.279, 3.217, 20.524], [8.276, 5.746, 20.722], [2.902, 0.23, 13.548], [7.632, 2.165, 16.004], [4.772, 1.972, 22.106], [4.776, 7.219, 22.112], [10.024, 6.071, 22.538], [10.025, 4.632, 21.01], [2.798, 1.124, 15.396], [1.275, 7.218, 22.116], [6.093, 7.292, 18.075], [6.526, 8.515, 22.486], [4.584, 10.05, 16.889], [4.774, 8.471, 20.53], [6.521, 0.826, 22.534], [1.207, 8.32, 18.406], [8.412, 9.751, 15.313], [9.39, 0.815, 15.383], [3.083, 3.802, 15.158], [6.513, 3.04, 14.495], [1.662, 3.626, 14.508], [8.553, 8.782, 14.069], [0.471, 9.551, 11.886], [0.093, 1.134, 14.357], [0.472, 2.618, 14.143], [1.264, 3.455, 18.5], [0.904, 0.031, 13.537], [4.881, 0.392, 14.429], [10.19, 3.852, 13.591], [7.592, 4.32, 14.303], [8.295, 3.352, 18.908], [6.876, 5.65, 14.468]]}, "structure_after_r2SCAN": {"cell_angstrom": [10.5, 10.5, 28.0], "elements": "O O O Si O O Si O O Si Si Si O O Si Si O Si O Si O Si Si Si O O Si O Si O O O Si Si O O Si O O Si O O Si O O O O O O O O O O Si O Si Si O O Si O O O O O O O O Si O O O O O O O Hf Hf Hf Hf Hf Hf O Hf O Hf O O O O Hf O Hf O O O Hf O O Hf O O O O O O Hf Hf O O O O Hf Hf O O O O O O O O O O Hf O O O O O Hf Hf Hf Hf O Hf O Hf O O O O O Hf Be O O O Be O Mg Be O Mg O O Be Be Be O", "tags": "1001000010000011101111011111001000101000010000101111001100011000011101012112222121111112122211222211221111112121212121112122212122112222121212211111111111111111", "positions_angstrom": [[2.383, 6.549, 14.837], [1.394, 6.51, 7.717], [8.62, 4.161, 5.46], [0.845, 6.346, 11.186], [8.257, 10.079, 8.999], [5.277, 7.773, 5.932], [3.845, 8.242, 6.5], [9.301, 0.424, 6.898], [4.885, 8.353, 10.413], [4.896, 7.31, 9.21], [1.675, 0.043, 9.085], [8.517, 4.153, 8.588], [9.757, 8.275, 7.631], [2.667, 0.768, 8.048], [8.036, 10.245, 10.57], [6.803, 1.618, 11.088], [5.748, 2.212, 12.133], [6.628, 7.547, 6.785], [4.626, 5.837, 9.807], [5.523, 9.818, 15.29], [4.003, 2.119, 10.155], [8.015, 8.082, 12.61], [4.367, 3.67, 6.502], [4.903, 8.173, 12.033], [8.4, 1.254, 11.238], [10.419, 5.049, 11.194], [8.829, 5.12, 11.539], [0.789, 7.19, 12.615], [2.022, 5.938, 6.335], [6.277, 7.185, 8.352], [8.81, 9.098, 11.427], [3.202, 4.806, 6.368], [3.911, 0.792, 7.038], [8.727, 9.536, 7.549], [6.549, 2.535, 9.769], [3.847, 7.892, 8.103], [0.972, 6.305, 14.113], [3.892, 2.138, 6.08], [4.679, 3.568, 8.092], [0.535, 7.675, 8.438], [0.061, 2.708, 6.629], [8.745, 4.083, 12.814], [7.195, 4.681, 6.13], [7.486, 8.92, 6.718], [1.434, 8.998, 8.682], [0.747, 5.16, 5.618], [10.234, 6.451, 15.092], [3.81, 9.864, 6.257], [0.227, 7.305, 10.017], [6.437, 0.037, 10.781], [6.442, 8.382, 12.461], [3.288, 1.975, 12.752], [7.202, 4.192, 7.668], [10.064, 4.243, 6.279], [8.39, 6.616, 11.994], [3.881, 5.651, 11.232], [5.148, 2.332, 9.02], [7.341, 6.294, 6.069], [0.371, 0.977, 8.884], [4.238, 2.626, 11.654], [1.797, 10.393, 10.716], [2.702, 7.331, 5.745], [9.688, 4.899, 7.731], [8.979, 2.593, 8.704], [5.714, 4.137, 5.652], [2.344, 5.942, 10.872], [4.074, 4.191, 11.814], [8.188, 4.745, 10.081], [9.943, 1.676, 7.753], [4.496, 6.63, 12.336], [5.21, 1.019, 8.034], [3.734, 9.061, 12.66], [10.032, 0.653, 22.271], [5.636, 2.202, 16.522], [1.137, 4.558, 16.635], [1.283, 3.047, 20.255], [3.036, 4.464, 20.737], [1.283, 1.801, 21.843], [8.289, 7.046, 21.846], [9.7, 5.258, 16.698], [6.535, 4.465, 20.736], [9.887, 0.302, 17.219], [1.085, 9.551, 16.702], [8.146, 7.979, 18.088], [8.671, 3.81, 15.488], [4.628, 2.379, 14.797], [6.58, 9.453, 18.648], [8.294, 8.295, 20.264], [8.467, 1.82, 17.632], [1.285, 5.574, 20.456], [10.036, 9.71, 20.749], [1.287, 8.296, 20.263], [2.633, 0.48, 17.105], [9.707, 4.107, 18.478], [10.039, 8.342, 22.226], [3.034, 8.344, 22.219], [8.284, 1.799, 21.841], [3.033, 3.096, 22.212], [4.896, 4.947, 16.486], [4.868, 3.401, 18.093], [10.034, 3.095, 22.217], [4.784, 0.326, 20.453], [9.984, 9.485, 18.72], [8.019, 6.386, 16.734], [8.641, 9.154, 16.614], [10.139, 6.942, 17.994], [4.83, 8.58, 18.19], [2.904, 5.448, 16.485], [4.786, 5.578, 20.448], [2.927, 7.185, 17.564], [6.532, 3.095, 22.207], [0.941, 4.729, 13.608], [3.033, 9.712, 20.746], [6.244, 6.379, 15.81], [3.039, 5.901, 22.265], [2.94, 9.556, 18.648], [8.287, 0.322, 20.457], [0.908, 1.535, 17.486], [3.522, 1.928, 18.012], [3.112, 4.457, 18.484], [3.034, 0.656, 22.268], [6.76, 3.904, 18.598], [1.282, 0.324, 20.458], [4.782, 3.052, 20.253], [6.534, 9.713, 20.745], [6.993, 0.021, 15.353], [6.536, 5.902, 22.264], [5.65, 8.208, 15.144], [8.29, 3.046, 20.255], [8.287, 5.575, 20.453], [2.801, 0.145, 13.352], [7.639, 2.023, 15.804], [4.783, 1.802, 21.837], [4.788, 7.048, 21.843], [10.035, 5.9, 22.269], [10.036, 4.462, 20.741], [2.773, 1.01, 15.178], [1.286, 7.047, 21.848], [6.066, 7.139, 17.827], [6.537, 8.344, 22.217], [4.559, 9.937, 16.626], [4.786, 8.3, 20.261], [6.532, 0.655, 22.266], [1.215, 8.166, 18.142], [8.38, 9.652, 15.133], [9.347, 0.703, 15.18], [3.095, 3.663, 14.974], [6.552, 2.958, 14.334], [1.663, 3.486, 14.351], [8.579, 8.655, 13.954], [0.446, 9.347, 11.788], [0.052, 1.011, 14.187], [0.463, 2.485, 14.0], [1.28, 3.3, 18.239], [0.82, -0.118, 13.402], [4.854, 0.322, 14.178], [10.185, 3.726, 13.484], [7.631, 4.215, 14.174], [8.305, 3.19, 18.657], [6.924, 5.559, 14.247]]}, "run_times": ["melt and quench of 2 cells with the learned potential PET-MAD, 64 runs (160 atoms): 1,995 to 9,053 s each on 4 vCPUs (AMD EPYC, Intel Xeon).", "r²SCAN relaxation, 128 runs (160 atoms): 138 to 1,126 s each on 16 vCPUs (AMD EPYC, Intel Xeon).", "HSE06 single point, 4 runs (160 atoms): 583 to 738 s each on 16 vCPUs (Intel Xeon)."]}